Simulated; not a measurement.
{"formula": "ZnBeGe2N4", "space_group": "I-4", "property": "large polarons", "method": {"name": "r²SCAN, by Fröhlich's model and Feynman's solution of it, from the band masses, the Born charges and the vibrations at Γ", "program": "dft", "known_error": "In our tests on six simple semiconductors and halides, the electrons' coupling lay within 20% of the value that follows from measurements in five (listed by Devreese, arXiv:cond-mat/0004497) and was half of it in CuCl (whose measured phonon we took from memory), and holes, edges of d or f bands and compounds of Pb, Bi or Po weren't tested."}, "notes": ["Masses are in electron masses, at the polar phonons' energy from each band edge, and α is the Fröhlich coupling. The model leaves out short-range forces, which can trap a carrier whatever its α.", "The remaining notes are on the crystal's structure and ground state.", "The gap in r²SCAN is typically 20 to 30% too narrow, by our tests."], "structure": {"cell": {"a": 4.352, "c": 8.648}, "sites": [["Zn", "2a", 0, 0, 0], ["Be", "2c", 0, 0.5, 0.25], ["Ge", "2b", 0, 0, 0.5], ["Ge", "2d", 0, 0.5, 0.75], ["N", "8g", 0.2286, 0.2429, 0.3658]], "relaxed_in": "r²SCAN", "starting_structure": "a calculated one from the Open Quantum Materials Database"}, "values": {"electron_frohlich_coupling": 0.532, "electron_polaron_binding_meV": 52, "electron_polaron_mass_m_e": 0.3, "hole_frohlich_coupling": 1.05, "hole_polaron_binding_meV": 102, "hole_polaron_mass_m_e": 1.3, "mean_longitudinal_polar_phonon_meV": 96}, "ground_state": {"method": "r²SCAN", "program": "dft", "energy_above_hull_meV_per_atom": 38, "magnetic_order": "none"}, "notes_on_the_results": {"notes": ["ε∞ is 5.29 and ε₀ is 9.70, and 1/ε∞ − 1/ε₀, as a mean over directions, is 0.0860. The longitudinal polar modes that screen most lie between 82 and 106 meV.", "Electrons, at Γ: the conductivity mass is 0.28, and α uses ⟨√m⟩² = 0.27. Summed over the polar modes, α is 0.53, and with a mean phonon of 96 meV the length √(ħ/2mω) is 12.2 Å. The polaron is bound by 51.5 meV, and its mass is 0.30.", "Holes, at Γ: the conductivity mass is 1.0, and α uses ⟨√m⟩² = 1.0, over 2 bands. Summed over the polar modes, α is 1.05, and with a mean phonon of 96 meV the length √(ħ/2mω) is 6.2 Å. The polaron is bound by 102 meV, and its mass is 1.3. With the band's anisotropy, the coupling adds to the polaron's mass, to first order, as α = 1.34 would in a round band. By direction and band, the masses run from about 0.22 to 8.4 or more, so one mass stands for them only roughly. The band is no ellipsoid, and by a rough estimate its warping could change the polaron's mass by a tenth to a fifth.", "Each band within 0.12 eV of an edge is calculated out to 0.4 Å⁻¹ from it, and interpolated smoothly between the calculated directions. The conductivity mass is from the carriers' mean squared speed in those bands, by Boltzmann's weights. Their kT is set to two fifths of the phonons' energy, so that a parabolic band's current would be carried at that energy.", "For the coupling and the range of masses, a band is taken as a parabola in each direction, which understates α and the polaron's mass where it flattens further out. Where it doesn't reach the phonons' energy, the parabola is fitted where it comes nearest to that, and is rough. In the coupling, a split-off band counts by its Boltzmann factor at 300 K, or is left out if it's over 0.04 eV away and flat in some direction. A polaron's mass is the conductivity mass times the factor that Feynman's whole solution gives for the ellipsoid that best fits its band."]}, "run_times": {"this_property": ["r²SCAN DFPT Γ-point phonons, permittivity and Born charges with their ground state (8 atoms, 6×6×6 k-mesh, further k-points of its own for the field's response): 18 s on 16 vCPUs (AMD EPYC).", "r²SCAN single point with band energies, 2 runs (8 atoms, 128 k-points): 9 s (bands at 49 k-points) and 10 s (bands at 169 k-points) on 4 vCPUs.", "Together these used 6.1 vCPU-minutes."]}}